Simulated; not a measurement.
{"formula": "CaMg2SbAs", "space_group": "P3m1", "property": "relaxed structure and formation energy", "method": {"name": "r²SCAN+rVV10", "program": "dft", "known_error": "On compounds with a large volume per atom in our tests, it missed measured formation enthalpies by 0.06 eV per atom and volumes by 1.7% on average. Its competing phases and elements may have used one too. Put on one zero, their energies agreed within 0.13 meV per atom in nine of ten, but about one magnetic run in fifty ended in another state."}, "notes": ["A learned potential took the relaxation's first steps, and DFT finished it. No distortion of lower symmetry was looked for, except any that an order of spins or orbitals brings, so the crystal may be unstable against one.", "The values with spin–orbit coupling rest on a further run, with no atom moved. All the others leave it out.", "The hull is built from a list of measured and predicted phases of these elements, in the same method. Most of those were relaxed by a learned potential and then loosely by DFT, which in a few left the potential's cell as it was.", "A label such as Mg1 counts that element's sites, in the structure's order.", "Our list of phases has no other structure of this formula, so none was compared.", "The gap in r²SCAN+rVV10 is typically 20 to 30% too narrow, by our tests.", "With spin–orbit coupling a gap in r²SCAN+rVV10 is usually too narrow, so it needn't be nearer the real one than the gap without."], "values": {"formation_energy_eV_per_atom": -0.985, "energy_above_hull_meV_per_atom": 24, "cohesive_energy_eV_per_atom": 3.33, "band_gap_eV": 1.34, "gap_is_direct": false, "least_direct_gap_eV": 1.63, "density_g_per_cm3": 3.71, "volume_Å3_per_atom": 25.57, "magnetic_order": "none", "formation_energy_with_spin_orbit_eV_per_atom": -0.984, "band_gap_with_spin_orbit_eV": 1.16, "least_direct_gap_with_spin_orbit_eV": 1.45, "dimensions_of_bonding": 3, "is_polar": true, "nearest_neighbours_Å": {"Mg–As": 2.7, "Mg–Sb": 2.78, "Ca–As": 3.13}, "neighbours": {"Ca": "3 As at 3.13 Å and 3 Sb at 3.20 Å", "Mg1": "3 As at 2.71 Å and 1 Sb at 2.92 Å [MgAs₃Sb tetrahedron]", "Mg2": "1 As at 2.70 Å and 3 Sb at 2.78 Å [MgAsSb₃ tetrahedron]", "Sb": "4 Mg (3 at 2.78 and 1 at 2.92 Å) and 3 Ca at 3.20 Å", "As": "4 Mg (1 at 2.70 and 3 at 2.71 Å) and 3 Ca at 3.13 Å"}, "shortest_distances_of_other_pairs_Å": {"Mg–Mg": 3.23, "Ca–Mg": 3.62}, "lowest_mixture_of_other_formulas": [{"formula": "CaMg2As2", "space_group": "P-3m1", "share_of_atoms": 0.5, "formation_energy_eV_per_atom": -1.136, "structure_is_from": "the Materials Project"}, {"formula": "CaMg2Sb2", "space_group": "P-3m1", "share_of_atoms": 0.5, "formation_energy_eV_per_atom": -0.881, "structure_is_from": "the Materials Project"}], "energy_above_that_mixture_meV_per_atom": 24}, "structure": {"cell": {"a": 4.494, "c": 7.31}, "sites": [["Ca", "1a", 0, 0, 0], ["Mg", "1b", "1/3", "2/3", 0.3447], ["Mg", "1c", "2/3", "1/3", 0.6075], ["Sb", "1b", "1/3", "2/3", 0.7442], ["As", "1c", "2/3", "1/3", 0.2387]], "relaxed_in": "r²SCAN+rVV10", "before_relaxation": {"source": "a calculated one from the Open Quantum Materials Database", "space_group": "P3m1", "cell": {"a": 4.535, "c": 7.357}, "sites": [["Ca", "1a", 0, 0, 0], ["Mg", "1b", "1/3", "2/3", 0.3434], ["Mg", "1c", "2/3", "1/3", 0.6077], ["Sb", "1b", "1/3", "2/3", 0.746], ["As", "1c", "2/3", "1/3", 0.2377]]}}, "notes_on_the_results": {"notes": ["Through its 3 As, Ca shares edges with 3 Mg, and corners with 6 Ca (Ca–As–Ca 92°) and 6 Mg. Through its 3 As, Mg1 shares edges with 3 Ca, and corners with 3 Ca and 9 Mg (Mg–As–Mg 73 to 112°). Through its 1 As, Mg2 shares corners with 3 Ca and 3 Mg (Mg–As–Mg 73°). That count leaves out Sb.", "The formation energy is relative to fcc Ca, hcp Mg, rhombohedral Sb and grey As.", "No moments survive from a start with parallel spins.", "The band gap is indirect, from Γ to M. The least direct gap lies at Γ."]}, "run_times": {"relaxation_and_ground_state": ["The learned potential PET-MAD, first guess at the structure, which DFT may not use (5 atoms): 11 s on 4 vCPUs (Intel Xeon).", "r²SCAN+rVV10 single point, 3 runs (5 atoms): from 7 s (75 k-points) to 8 s (375 k-points) on 4 vCPUs (AMD EPYC), summing to 23 s.", "r²SCAN+rVV10 relaxation (5 atoms, 75 k-points, 5 steps): 9 s on 4 vCPUs (AMD EPYC).", "r²SCAN+rVV10 single point with band energies, 2 runs (5 atoms, 100 k-points): 8 s (bands at 25 k-points) and 12 s (bands at 69 k-points) on 4 vCPUs (AMD EPYC).", "r²SCAN+rVV10+SOC single point with band energies (5 atoms, 75 k-points, bands at 9 k-points): 11 s on 4 vCPUs (AMD EPYC).", "r²SCAN+rVV10+SOC single point with band energies (5 atoms, 75 k-points, with a search for the band edges over many further k-points): 8 s on 16 vCPUs (AMD EPYC).", "Together these used 7.1 vCPU-minutes."]}}